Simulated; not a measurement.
{"formula": "Gd2CuO4", "space_group": "I4/mmm", "property": "the electronic and static permittivities, Born charges and optical vibrations at Γ", "method": {"name": "the dielectric response, starting from the crystal as relaxed in r²SCAN+rVV10", "program": "our DFT code", "run_in": "PBEsol+U", "as_run": ["Perturbation theory here doesn't take r²SCAN+rVV10 with spin, so the crystal was relaxed again in PBEsol+U, with a U of 7 eV on Cu. Its cell is then 0.5% smaller, and its gap on the k-mesh is 0.46 eV."], "in_general": "Perturbation theory gives the electronic permittivity and Born charges, without dispersion corrections. Where it can't take the ground state's functional, the crystal is relaxed in another. Harmonic vibrations give the ions' part. Against measurements, r²SCAN's electronic permittivity was typically 5% off (HSE06's 2%), at worst 31% high or 66% low, and the top frequency 3%. Across 120 crystals, r²SCAN's static permittivity was typically 4% off below 20, and 21% above. Our DFT code gives the electrons' response and force constants. A repeat uses VASP. Our own scripts take slopes where VASP gives only forces or Berry phases, impose symmetry and sum rules, find the modes, and apply Gonze and Lee's formulas.", "caveats": ["In our tests on other crystals, without a U, PBEsol's electronic permittivity was typically 10% above measurement, and more at narrow gaps."]}, "notes": ["Our DFT code calculated the response to a field and the vibrations at Γ by perturbation theory in PBEsol+U, for the relaxed crystal, in its magnetic order and averaged over that order's domains."], "values": {"electronic_permittivity": 6.94, "static_permittivity": 21.8, "refractive_index": 2.634, "birefringence": 0.649, "lowest_optical_vibration_at_Γ_in_cm⁻¹": 110, "highest_vibration_at_Γ_without_the_longitudinal_shift_in_cm⁻¹": 574, "highest_vibration_at_Γ_with_the_longitudinal_shift_in_cm⁻¹": 631}, "structure": {"cell": {"a": 3.867, "c": 11.809}, "sites": [["Gd", "4e", 0, 0, 0.3502], ["Cu", "2a", 0, 0, 0], ["O", "4c", 0, 0.5, 0], ["O", "4d", 0, 0.5, 0.25]], "relaxed_in": "r²SCAN+rVV10", "starting_structure": "a calculated one from the Materials Project"}, "notes_on_the_results": {"notes": ["Perturbation theory here doesn't take r²SCAN+rVV10 with spin, so the crystal was relaxed again in PBEsol+U, with a U of 7 eV on Cu. Its cell is then 0.5% smaller, and its gap on the k-mesh is 0.46 eV. In our tests on other crystals, without a U, PBEsol's electronic permittivity was typically 10% above measurement, and more at narrow gaps.", "Electronic permittivity ε∞, with the ions held: 8.02 in the plane of a and b and 4.77 along c, with a mean of 6.94. Well below the gap and above the vibrations, the mean gives a refractive index of 2.634, and the birefringence is 0.649, with the lower index for a field along c.", "Born charges in e, as means over directions: Gd +3.97, Cu +2.00 (principal values +0.65, +2.67 and +2.67), O1 −2.35 (principal values −3.08, −2.07 and −1.90), O2 −2.62 (principal values −2.83, −2.83 and −2.22).", "Static permittivity, with the ions free and the cell held: 24.7 in the plane of a and b and 16.1 along c, with a mean of 21.8. Of the 14.9 that the ions add to the mean, 4.38 comes from the vibration at 264 cm⁻¹ (kinetic energy 78% O and 21% Cu), 4.13 from that at 110 cm⁻¹ (47% Cu, 32% O and 21% Gd) and 3.36 from that at 240 cm⁻¹ (86% O). The polar vibrations' mean frequency, weighted by what each adds and taken over inverse squares, is 173 cm⁻¹.", "Optical vibrations at Γ, without the longitudinal shift, in cm⁻¹: 110* (×2), 117 (×2), 125*, 214, 240*, 249, 264* (×2), 343* (×2), 345, 501 (×2), 505*, 574* (×2). Those marked * are infrared-active. The lowest one's kinetic energy is 47% Cu, 32% O and 21% Gd, and the highest one's 86% O and 14% Cu. With the field that a long polar wave brings, the highest frequency in any direction is 631 cm⁻¹."]}, "run_times": {"this_calculation": ["Our DFT code, PBEsol+U single point, 6 runs (14 atoms, spin-polarised): from 7 s (36 k-points, light settings) to 24 s (256 k-points) on 4 vCPUs, summing to 76 s.", "Our DFT code, PBEsol+U search for the lowest filling of the orbitals, 2 runs (14 atoms, 3×3×3 k-mesh, spin-polarised, light settings): 6 to 11 s each on 4 vCPUs.", "Our DFT code, PBEsol+U relaxation (14 atoms, 120 k-points, spin-polarised, 6 steps): 19 s on 16 vCPUs (AMD EPYC).", "Our DFT code, PBEsol+U single point with band energies (14 atoms, 200 k-points, bands at 134 k-points, spin-polarised): 27 s on 16 vCPUs (Intel Xeon).", "Our DFT code, PBEsol+U single point with band energies, 2 runs (14 atoms, 200 k-points, spin-polarised): 39 s (bands at 20 k-points) and 45 s (bands at 8 k-points) on 4 vCPUs (Intel Xeon).", "Our DFT code, PBEsol+U DFPT Γ-point phonons, permittivity and Born charges with their ground state (14 atoms, 200 k-points, 800-point k-mesh for the field's response in a reduced basis, spin-polarised): 21 min on 16 vCPUs (AMD EPYC).", "Together these used 5.9 vCPU-hours."]}}